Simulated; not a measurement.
{"formula": "VN", "space_group": "Fm-3m", "property": "sound speeds, the Debye temperature, and rough estimates of the thermal conductivity", "method": {"name": "Christoffel's equation for sound, starting from the crystal as relaxed in RPBE", "program": "dft", "run_in": "RPBE", "by_quantity": ["Debye temperature, longitudinal speed of sound, transverse speed of sound: RPBE, from the elastic constants"], "in_general": "The elastic constants, from strained cells in the ground state's own method, give the speeds and the Debye temperature. Cahill's model gives the conductivity of a glass, and Slack's formula a rough one for the crystal, with no scattering calculated and the anharmonicity guessed from Poisson's ratio. In our test on 51 measured crystals, with r²SCAN's elastic constants, Slack's was typically off by a factor of 2.6, either way. The ground state's own program gives the stresses. Our own scripts fit the elastic constants to them, and apply the published formulas."}, "values": {"longitudinal_sound_speed_of_a_polycrystal_in_km/s": 8.7, "shear_sound_speed_of_a_polycrystal_in_km/s": 4.88, "Debye_mean_of_the_sound_speeds_in_km/s": 5.41, "highest_sound_speed_in_any_direction_in_km/s": 9.19, "lowest_sound_speed_in_any_direction_in_km/s": 4.49, "acoustic_impedance_of_a_polycrystal_in_MRayl": 52.4, "Debye_temperature_from_the_elastic_constants_in_K": 776, "least_lattice_thermal_conductivity_at_300_K_by_Cahill's_model_in_W/(m_K)": 1.64, "lattice_thermal_conductivity_at_300_K_by_Slack's_formula_in_W/(m_K)": null}, "structure": {"cell": {"a": 4.153}, "sites": [["V", "4a", 0, 0, 0], ["N", "4b", 0.5, 0.5, 0.5]], "relaxed_in": "RPBE", "starting_structure": "a measured one from the Crystallography Open Database"}, "notes_on_the_results": {"notes": ["Sound, from the elastic constants by the DFT code's RPBE: in a polycrystal 8.70 km/s lengthwise and 4.88 in shear, from a bulk modulus of 264 GPa, a shear modulus of 144 GPa and a density of 6.02 g/cm³. Its acoustic impedance is 52.4 MRayl.", "The three waves' speeds in km/s are 9.19, 4.49 and 4.49 along a. Over all directions they range from 4.49 to 9.19.", "Debye temperature: 776 K, from a mean speed of 5.41 km/s, which is over the single crystal's directions and weights the slowest waves most.", "Cahill's model gives 1.64 W/(m K) at 300 K for the conductivity that its lattice would have as a glass, which is roughly the least that it could have.", "In RPBE it is a metal, whose electrons carry and scatter heat, so Slack's estimate is left out."]}, "run_times": {"this_calculation": ["RPBE relaxation in a fixed cell for the elastic constants, 6 runs (4 atoms, 11,250 k-points, spin-polarised, 1 step): 15 to 60 s each on 16 vCPUs (Intel Xeon), summing to 3.3 min."]}}